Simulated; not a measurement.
{"formula": "PdAu3Ga3", "space_group": "C2/m", "property": "Bader charges", "method": {"name": "r²SCAN, with Bader's analysis of the density", "program": "our DFT code", "known_error": "In our tests on over 100 crystals, our DFT code's and VASP's mean charges of an element differed by 0.01 e in the median, and by about 0.3 e at most, in perchlorates, where our DFT code's match a calculation with all the electrons."}, "notes": ["Sites are numbered by element in the order of the structure's list, and are given only where an element's atoms differ by 0.05 e or more.", "A Bader charge is not an oxidation state: in a salt it's usually smaller, and in an alloy it also counts how the atoms share the space.", "Our own script averages the atoms' charges, and gives any maximum of the density on a bond between two like atoms of a non-metal or metalloid to those atoms.", "Electrons between the atoms, as in an electride, count as an atom's unless the density has a maximum there.", "The values leave out spin–orbit coupling."], "values": {"mean_charges_e": {"Pd": -0.4, "Au": -0.52, "Ga": 0.66}, "charges_of_unlike_sites_e": {"Au1": -0.65, "Au2": -0.48, "Au3": -0.44, "Ga1": 0.62, "Ga2": 0.68}, "mean_basin_volumes_Å3": {"Pd": 17.0, "Au": 22.3, "Ga": 14.7}}, "structure": {"cell": {"a": 7.897, "b": 12.238, "c": 5.36, "beta": 98.77}, "sites": [["Pd", "4i", 0.1898, 0, 0.3165], ["Au", "4g", 0, 0.1855, 0], ["Au", "4h", 0, 0.1771, 0.5], ["Au", "4i", 0.4531, 0, 0.744], ["Ga", "4i", 0.1419, 0, 0.8086], ["Ga", "8j", 0.169, 0.3278, 0.7736]], "relaxed_in": "r²SCAN", "starting_structure": "a calculated one from the Alexandria database"}, "ground_state": {"method": "r²SCAN", "program": "our DFT code", "energy_above_hull_meV_per_atom": 94, "magnetic_order": "none"}, "run_times": {"this_property": ["Our DFT code, r²SCAN single point with Bader charges (14 atoms, 384 k-points): 46 s on 16 vCPUs (Intel Xeon)."]}}